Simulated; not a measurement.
{"formula": "Mg2ZnIn2", "space_group": "Amm2", "property": "electric field gradients and quadrupole couplings", "method": {"name": "r²SCAN", "program": "dft", "known_error": "In our tests on 74 crystals, 83 quadrupole couplings of various elements lay typically 10% from the measured ones, and within 25% four times in five, though small ones can be far off."}, "notes": ["The gradients are for atoms at rest. Vzz is the tensor's principal value of largest size. A coupling is the size of eQVzz/h, for the isotope's tabulated quadrupole moment Q (Stone, IAEA, INDC(NDS)-0833, 2021). A site's number counts its element's sites in the structure's order.", "Spin–orbit coupling is left out, which can move the gradients at and beside In. In our tests it moved some heavy elements' by next to nothing, and Bi's in Bi₂Se₃ by over half."], "caution": "Some of these results are doubtful; see the notes after them.", "structure": {"cell": {"a": 3.193, "b": 4.415, "c": 15.169}, "sites": [["Mg", "2a", 0, 0, 0], ["Mg", "2a", 0, 0, 0.2208], ["Zn", "2b", 0.5, 0, 0.4232], ["In", "2b", 0.5, 0, 0.6093], ["In", "2b", 0.5, 0, 0.8177]], "relaxed_in": "r²SCAN", "starting_structure": "a calculated one from the Alexandria database"}, "values": {"sites": {"Mg1": {"Vzz_1e21_V_per_m2": 0.38, "asymmetry": 0.2, "isotope": "25Mg", "quadrupole_coupling_size_MHz": 1.81, "highest_NQR_line_MHz": 0.537}, "Mg2": {"Vzz_1e21_V_per_m2": 0.38, "asymmetry": 0.13, "isotope": "25Mg", "quadrupole_coupling_size_MHz": 1.85, "highest_NQR_line_MHz": 0.554}, "Zn": {"Vzz_1e21_V_per_m2": 3.95, "asymmetry": 0.69, "isotope": "67Zn", "quadrupole_coupling_size_MHz": 11.6, "highest_NQR_line_MHz": 3.25}, "In1": {"Vzz_1e21_V_per_m2": 3.78, "asymmetry": 0.71, "Vzz_axis": "along a", "isotope": "115In", "quadrupole_coupling_size_MHz": 70.6, "highest_NQR_line_MHz": 11.3}, "In2": {"Vzz_1e21_V_per_m2": -7.21, "asymmetry": 0.96, "Vzz_axis": "along b", "isotope": "115In", "quadrupole_coupling_size_MHz": 135, "highest_NQR_line_MHz": 20.7}}}, "ground_state": {"method": "r²SCAN", "program": "dft", "energy_above_hull_meV_per_atom": 69, "magnetic_order": "none"}, "notes_on_the_results": {"notes": ["By Löwdin's projections, In1's p orbital along the axis of Vzz holds 0.82 electrons, and the two across it 1.04 each on average; In2's p orbital along the axis of Vzz holds 1.17 electrons, and the two across it 0.92 each on average. These counts move charge from anions to cations, so they compare only between sites with like neighbours, and to about 0.03 electron. In our tests such counts followed large changes of a gradient, but not always those of about 10%.", "At Mg1, Mg2 and Zn, a coarser mesh of k-points may change the gradient by up to a quarter, or by 0.04 × 10²¹ V/m² where it is small.", "Where the asymmetry is near 1, Vzz's sign and axis say little."]}, "run_times": {"this_property": ["r²SCAN single point with electric field gradients (5 atoms, 3,648 k-points): 23 s on 16 vCPUs (AMD EPYC).", "r²SCAN single point with electric field gradients (5 atoms, 1,800 k-points): 38 s on 4 vCPUs (AMD EPYC).", "r²SCAN single point (5 atoms, 864 k-points): 26 s on 4 vCPUs (AMD EPYC).", "Together these used 10 vCPU-minutes."]}}